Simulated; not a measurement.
{"material": "amorphous Hf₁O₁.₂₂N₀.₅₂ on monolayer MoS₂", "family": "amorphous insulators on monolayer channels", "design": {"channel": "MoS2", "host": "Hf", "guest": null, "share": 0.3, "nitrogen": 0.3}, "what": "one periodic stack of amorphous Hf₁O₁.₂₂N₀.₅₂ and monolayer MoS₂, with two interfaces", "formula": "Hf41Mo12H8N22O53S24", "method": "A stack is periodic, with one perfect trigonal prismatic sheet of 12 formula units between the two faces of a film of the insulator. The film was melted and quenched alone by the learned potential PET-MAD, with every mass set to 25 u, and four hydrogens on each face, which extra anions balance (two H₂O in an oxide). Restraints kept it within 21 Å, the anions apart, and each hydrogen on an anion near its face. That potential, with D3's dispersion, laid the sheet on the film and set the stack's height. Then r²SCAN+rVV10 relaxed its atoms for up to about eight steps at Γ, and r²SCAN at one other k-point lined up the sheet and the film's middle by the potentials at their atoms. The insulator's edges are medians over 6 cells of the glass alone, which PET-MAD quenched and r²SCAN relaxed. They are from PBE0 with 1/ε∞ of exact exchange, in one snapshot of PET-MAD's zero-point and 300 K vibrations. The sheet is cut from the 2H crystal, as r²SCAN+rVV10 relaxes that. Its edges are the free sheet's in HSE06, each moved as spin–orbit coupling moves r²SCAN's. The code is our DFT code, but for the crystal, the spin–orbit shifts and the glass's ε∞, which are VASP's.", "check_against_measurements": {"summary": "This method failed its check, against 20 barriers for holes by photoemission on MoS₂ and WS₂ of one or more layers. A change of insulator was 1.31 eV off (root mean square), where 0.5 was allowed and predicting no change gives 1.28. The values were 1.0 eV off, and the worst, one each of TiO₂ and ZnO, 2.5 eV. Three changes of channel on silica were 0.95 eV off, against 0.57. Six conduction edges by internal photoemission were from 0.4 eV too low to 1.4 eV too high. These figures are from before hydrogen was tethered to the anions in the melt. The channel's gap, which the barrier for electrons subtracts, is unchecked, as are the density, the permittivity and the bonds.", "properties": {}}, "caveats": ["The barriers rest on the dipoles of the film's faces, which the potential and the assumed amount of hydrogen set, and the standard errors leave that out. The potential feels no long-range field, and nothing keeps a film unpolarised. So a stack's barriers are for the film's middle, between faces whose own can differ by 2 eV. An insulator that is grown on a sheet may meet it quite differently, and its screening of the sheet's gap isn't included.", "A stack has a gap if r²SCAN gives it over 0.3 eV at its one k-point. The others are averaged in, and the mean is unsound if they are the majority.", "By our own rule, a cell is partly crystallised if its cations' strongest Bragg peak is over half a perfect crystal's. Glassy ones have 0.15 to 0.4 of it, and some lie between.", "The hybrid's gaps of these glasses can miss those of real films by about 2 eV either way. Silica's is 9.9 eV against a measured 8.9 (Afanas'ev and Stesmans, 2000).", "The quick quench leaves defects in some films, such as molecules of water, or silicon with under four anions."], "against_photoemission": "This very pair wasn't compared. In the check's HfO₂ on multilayer MoS₂, the barrier for holes is 0.19 eV above the median of 2 series of measurements (whose values span 0.2 eV). Nitrogen moves the valence edge, and this design may miss by another amount.", "this_stack": {"electron_barrier_ev": 1.952, "hole_barrier_ev": 0.265, "r2scan_gap_at_one_k_point_ev": 1.518}, "mean_of_all_stacks": {"electron_barrier_ev": 1.967, "hole_barrier_ev": 0.253, "percent_with_a_gap": 100.0}, "partly_crystallised": false, "strongest_bragg_peak_of_the_cations": 0.486, "closest_pair_across_without_hydrogen": {"atoms": "S–O", "angstrom": 2.95}, "hydrogens_on_no_anion": 0, "oxygens_with_two_or_more_hydrogens": 1, "quench_ps": 13.8, "structure_from_learned_potential": {"lattice_angstrom": [[11.0, 0.0, 0.0], [-5.5, 9.526, 0.0], [0.0, 0.0, 23.871]], "sites_fractional": [["Mo", 0.1517, 0.6588, 0.0657], ["S", 0.8204, 0.3258, 0.0], ["S", 0.8193, 0.3274, 0.1305], ["Mo", 0.3206, 0.9965, 0.0653], ["S", 0.9867, 0.6607, 0.9999], ["S", 0.9824, 0.6587, 0.1294], ["Mo", 0.1545, 0.1617, 0.0657], ["S", 0.8204, 0.8283, 0.9998], ["S", 0.8194, 0.8267, 0.1301], ["Mo", 0.3208, 0.4945, 0.0654], ["S", 0.9892, 0.1624, 0.0012], ["S", 0.9875, 0.1612, 0.131], ["Mo", 0.4887, 0.8272, 0.0656], ["S", 0.1535, 0.4938, 0.0006], ["S", 0.1542, 0.4944, 0.131], ["Mo", 0.4871, 0.3276, 0.0646], ["S", 0.1535, 0.9955, 0.0003], ["S", 0.1533, 0.9944, 0.1305], ["Mo", 0.6528, 0.66, 0.0646], ["S", 0.3198, 0.3279, 1.0], ["S", 0.3218, 0.3286, 0.1302], ["Mo", 0.821, 0.9949, 0.0656], ["S", 0.4863, 0.6607, 0.9998], ["S", 0.4881, 0.6605, 0.1304], ["Mo", 0.6534, 0.1604, 0.0655], ["S", 0.3191, 0.8271, 0.0019], ["S", 0.3213, 0.8288, 0.1296], ["Mo", 0.8178, 0.4923, 0.0644], ["S", 0.4882, 0.1606, 0.9998], ["S", 0.4875, 0.1622, 0.1304], ["Mo", 0.9865, 0.828, 0.065], ["S", 0.6526, 0.4939, 0.9991], ["S", 0.6527, 0.4942, 0.1296], ["Mo", 0.9873, 0.3276, 0.0659], ["S", 0.6544, 0.9946, 0.0009], ["S", 0.6543, 0.9947, 0.1308], ["Hf", 0.9698, 0.9511, 0.7224], ["Hf", 0.8027, 0.116, 0.388], ["O", 0.7724, 0.4321, 0.2544], ["O", 0.3097, 0.8551, 0.7972], ["O", 0.991, 0.9933, 0.6366], ["O", 0.1351, 0.7237, 0.2393], ["O", 0.0479, 0.2496, 0.5174], ["O", 0.8108, 0.211, 0.5528], ["O", 0.5102, 0.7363, 0.757], ["O", 0.7355, 0.9866, 0.4629], ["O", 0.275, 0.9853, 0.6204], ["Hf", 0.1248, 0.7191, 0.7497], ["O", 0.8436, 0.4788, 0.6106], ["O", 0.9897, 0.9415, 0.8267], ["Hf", 0.4129, 0.8765, 0.6076], ["O", 0.595, 0.3243, 0.5984], ["O", 0.4562, 0.2629, 0.2779], ["O", 0.1052, 0.1727, 0.728], ["Hf", 0.4917, 0.0651, 0.8417], ["O", 0.3482, 0.6276, 0.4044], ["N", 0.0053, 0.2733, 0.4135], ["Hf", 0.1039, 0.9597, 0.5687], ["Hf", 0.2479, 0.2928, 0.6685], ["O", 0.2785, 0.3503, 0.4326], ["N", 0.6768, 0.4474, 0.7425], ["Hf", 0.1602, 0.4503, 0.379], ["O", 0.1618, 0.952, 0.2838], ["Hf", 0.6313, 0.3311, 0.4416], ["O", 0.3045, 0.5562, 0.8577], ["N", 0.2136, 0.1028, 0.3833], ["Hf", 0.8167, 0.393, 0.7815], ["O", 0.9691, 0.5926, 0.797], ["O", 0.7781, 0.2131, 0.32], ["O", 0.9904, 0.6569, 0.6834], ["Hf", 0.7975, 0.8408, 0.4655], ["O", 0.2414, 0.7102, 0.6624], ["Hf", 0.6286, 0.9279, 0.7141], ["Hf", 0.3304, 0.0271, 0.4303], ["O", 0.2404, 0.7661, 0.5526], ["Hf", 0.9312, 0.3503, 0.4851], ["Hf", 0.3385, 0.0424, 0.7016], ["N", 0.9753, 0.3117, 0.7906], ["O", 0.2265, 0.6024, 0.7624], ["N", 0.4915, 0.1515, 0.4854], ["O", 0.2317, 0.2469, 0.8318], ["O", 0.1534, 0.8234, 0.405], ["O", 0.471, 0.8886, 0.8895], ["Hf", 0.8015, 0.1174, 0.8245], ["Hf", 0.7775, 0.5905, 0.6823], ["O", 0.3498, 0.5049, 0.629], ["N", 0.1483, 0.9305, 0.7417], ["O", 0.5252, 0.4415, 0.8447], ["N", 0.5395, 0.4113, 0.5059], ["O", 0.6414, 0.9466, 0.3497], ["Hf", 0.3258, 0.715, 0.4862], ["Hf", 0.6001, 0.0415, 0.4988], ["Hf", 0.7226, 0.2506, 0.6208], ["N", 0.0606, 0.292, 0.6371], ["Hf", 0.9313, 0.1193, 0.5875], ["N", 0.5087, 0.8342, 0.5399], ["Hf", 0.3619, 0.6215, 0.6977], ["O", 0.6928, 0.6945, 0.5259], ["Hf", 0.4201, 0.2233, 0.5497], ["O", 0.6064, 0.6701, 0.3051], ["O", 0.8081, 0.7625, 0.7175], ["Hf", 0.5324, 0.6734, 0.579], ["N", 0.2149, 0.0507, 0.497], ["Hf", 0.7163, 0.6236, 0.3589], ["O", 0.7795, 0.456, 0.3696], ["Hf", 0.2042, 0.4026, 0.5635], ["O", 0.411, 0.1483, 0.7829], ["N", 0.8822, 0.7368, 0.4227], ["O", 0.4945, 0.9996, 0.6908], ["N", 0.8292, 0.0265, 0.7494], ["Hf", 0.0638, 0.635, 0.6038], ["O", 0.3182, 0.0423, 0.8814], ["N", 0.5228, 0.7838, 0.6491], ["Hf", 0.9403, 0.2207, 0.71], ["O", 0.8433, 0.0535, 0.8928], ["O", 0.1067, 0.5514, 0.4525], ["O", 0.4255, 0.9027, 0.4456], ["Hf", 0.478, 0.3659, 0.7692], ["O", 0.7762, 0.0828, 0.6474], ["Hf", 0.6633, 0.2956, 0.3136], ["O", 0.4985, 0.1804, 0.3742], ["Hf", 0.0383, 0.8943, 0.365], ["N", 0.6962, 0.2323, 0.8365], ["O", 0.6551, 0.5933, 0.6213], ["N", 0.9185, 0.7162, 0.3155], ["N", 0.832, 0.4814, 0.4842], ["Hf", 0.3579, 0.2943, 0.3499], ["Hf", 0.4723, 0.5165, 0.454], ["Hf", 0.2052, 0.0587, 0.8236], ["O", 0.5895, 0.9717, 0.7981], ["O", 0.9395, 0.9981, 0.4033], ["Hf", 0.3994, 0.7446, 0.8228], ["N", 0.7408, 0.2172, 0.4424], ["O", 0.5497, 0.0763, 0.5834], ["O", 0.0693, 0.4825, 0.5598], ["O", 0.9834, 0.7471, 0.5695], ["Hf", 0.7297, 0.5265, 0.5501], ["N", 0.6243, 0.7097, 0.416], ["O", 0.3924, 0.2387, 0.6892], ["O", 0.8051, 0.3013, 0.7025], ["Hf", 0.1975, 0.4003, 0.8044], ["Hf", 0.961, 0.5831, 0.2785], ["Hf", 0.1103, 0.1512, 0.4506], ["O", 0.2569, 0.3918, 0.3234], ["O", 0.051, 0.5379, 0.3432], ["O", 0.9473, 0.9849, 0.5268], ["Hf", 0.97, 0.6098, 0.4143], ["N", 0.2526, 0.24, 0.5833], ["N", 0.3691, 0.5611, 0.5193], ["Hf", 0.5258, 0.7501, 0.3551], ["N", 0.5408, 0.4368, 0.3879], ["N", 0.3424, 0.4388, 0.7384], ["H", 0.1923, 0.7251, 0.2085], ["H", 0.4578, 0.304, 0.2419], ["H", 0.2541, 0.0329, 0.279], ["H", 0.1557, 0.8723, 0.2609], ["H", 0.4181, 0.8653, 0.9245], ["H", 0.8949, 0.0044, 0.8956], ["H", 0.4687, 0.43, 0.877], ["H", 0.9361, 0.8426, 0.835]]}, "structure_after_r2scan": {"lattice_angstrom": [[11.0, 0.0, 0.0], [-5.5, 9.526, 0.0], [0.0, 0.0, 23.871]], "sites_fractional": [["Mo", 0.1371, 0.5663, 0.0672], ["S", 0.805, 0.2343, 0.0022], ["S", 0.8049, 0.234, 0.1331], ["Mo", 0.3051, 0.9016, 0.0671], ["S", 0.9707, 0.567, 0.0019], ["S", 0.9701, 0.5658, 0.1326], ["Mo", 0.1392, 0.0681, 0.0677], ["S", 0.8058, 0.7347, 0.002], ["S", 0.805, 0.7335, 0.1331], ["Mo", 0.3051, 0.4016, 0.0671], ["S", 0.9734, 0.0674, 0.0027], ["S", 0.9722, 0.0679, 0.1333], ["Mo", 0.4732, 0.7345, 0.0671], ["S", 0.1374, 0.4001, 0.0016], ["S", 0.1384, 0.4009, 0.1328], ["Mo", 0.4719, 0.2352, 0.0672], ["S", 0.1379, 0.9011, 0.0019], ["S", 0.1389, 0.9019, 0.1325], ["Mo", 0.6384, 0.5674, 0.0672], ["S", 0.305, 0.2348, 0.0017], ["S", 0.3058, 0.2357, 0.1329], ["Mo", 0.8057, 0.901, 0.0677], ["S", 0.4722, 0.5677, 0.0014], ["S", 0.4722, 0.5677, 0.1327], ["Mo", 0.6389, 0.0672, 0.0675], ["S", 0.3042, 0.7329, 0.0023], ["S", 0.306, 0.7343, 0.1318], ["Mo", 0.8039, 0.4001, 0.0675], ["S", 0.4733, 0.0692, 0.0022], ["S", 0.4719, 0.0682, 0.1327], ["Mo", 0.9719, 0.7342, 0.0676], ["S", 0.6383, 0.4009, 0.0015], ["S", 0.6374, 0.4008, 0.1327], ["Mo", 0.9718, 0.2341, 0.0675], ["S", 0.6399, 0.9012, 0.0019], ["S", 0.6388, 0.9006, 0.1331], ["Hf", 0.9706, 0.977, 0.7227], ["Hf", 0.8105, 0.145, 0.387], ["O", 0.7775, 0.4584, 0.2526], ["O", 0.3282, 0.8923, 0.7873], ["O", 0.9944, 0.0221, 0.6378], ["O", 0.1391, 0.7423, 0.2387], ["O", 0.0542, 0.277, 0.5174], ["O", 0.8151, 0.2399, 0.5524], ["O", 0.5136, 0.7595, 0.7559], ["O", 0.7415, 0.0148, 0.4616], ["O", 0.2745, 0.0039, 0.6239], ["Hf", 0.127, 0.7453, 0.7483], ["O", 0.8502, 0.5073, 0.6094], ["O", 0.9861, 0.9725, 0.8282], ["Hf", 0.4191, 0.9064, 0.6076], ["O", 0.6019, 0.3568, 0.5985], ["O", 0.4626, 0.2939, 0.2767], ["O", 0.1078, 0.1991, 0.7294], ["Hf", 0.4877, 0.0837, 0.8384], ["O", 0.3581, 0.6572, 0.4047], ["N", 0.0133, 0.3018, 0.4137], ["Hf", 0.1121, 0.9934, 0.5688], ["Hf", 0.2503, 0.3155, 0.6685], ["O", 0.2863, 0.3815, 0.4303], ["N", 0.6804, 0.4737, 0.7406], ["Hf", 0.17, 0.4793, 0.3793], ["O", 0.1682, 0.9794, 0.2817], ["Hf", 0.6389, 0.36, 0.4403], ["O", 0.3131, 0.5824, 0.8574], ["N", 0.2205, 0.132, 0.3821], ["Hf", 0.8193, 0.419, 0.7806], ["O", 0.974, 0.619, 0.7965], ["O", 0.7841, 0.2403, 0.3185], ["O", 0.9949, 0.6839, 0.6826], ["Hf", 0.8047, 0.8698, 0.4643], ["O", 0.2449, 0.7361, 0.6628], ["Hf", 0.6311, 0.952, 0.7144], ["Hf", 0.3375, 0.0561, 0.4291], ["O", 0.2474, 0.7952, 0.5523], ["Hf", 0.9383, 0.3773, 0.4846], ["Hf", 0.3405, 0.0617, 0.7046], ["N", 0.9756, 0.3389, 0.7899], ["O", 0.2315, 0.6305, 0.7636], ["N", 0.4995, 0.1808, 0.4836], ["O", 0.226, 0.2732, 0.8362], ["O", 0.1611, 0.852, 0.4032], ["O", 0.4516, 0.9051, 0.8896], ["Hf", 0.8044, 0.143, 0.8248], ["Hf", 0.7832, 0.6185, 0.681], ["O", 0.3562, 0.5285, 0.6287], ["N", 0.1463, 0.9548, 0.7448], ["O", 0.5241, 0.462, 0.8439], ["N", 0.5461, 0.4382, 0.5048], ["O", 0.6486, 0.9746, 0.3484], ["Hf", 0.3316, 0.7423, 0.4862], ["Hf", 0.6057, 0.0693, 0.4976], ["Hf", 0.7265, 0.2794, 0.6203], ["N", 0.065, 0.3173, 0.6368], ["Hf", 0.9331, 0.1455, 0.5867], ["N", 0.5153, 0.8635, 0.54], ["Hf", 0.3642, 0.6462, 0.6965], ["O", 0.6933, 0.7185, 0.5226], ["Hf", 0.4292, 0.2498, 0.549], ["O", 0.6125, 0.6984, 0.3032], ["O", 0.8097, 0.7878, 0.7175], ["Hf", 0.538, 0.7006, 0.5785], ["N", 0.2223, 0.0818, 0.4961], ["Hf", 0.7226, 0.6531, 0.3569], ["O", 0.7883, 0.4849, 0.3673], ["Hf", 0.2108, 0.4285, 0.5634], ["O", 0.4087, 0.1756, 0.7844], ["N", 0.8909, 0.7672, 0.421], ["O", 0.5054, 0.0323, 0.6911], ["N", 0.8312, 0.0539, 0.7489], ["Hf", 0.07, 0.6645, 0.6027], ["O", 0.3127, 0.0582, 0.8802], ["N", 0.5251, 0.8095, 0.649], ["Hf", 0.9434, 0.2477, 0.7095], ["O", 0.8499, 0.0919, 0.8966], ["O", 0.1145, 0.579, 0.4523], ["O", 0.4314, 0.9306, 0.4455], ["Hf", 0.4827, 0.3912, 0.7672], ["O", 0.7791, 0.1098, 0.6464], ["Hf", 0.6687, 0.3219, 0.3128], ["O", 0.5041, 0.2085, 0.3722], ["Hf", 0.045, 0.9221, 0.3639], ["N", 0.6935, 0.2527, 0.8326], ["O", 0.6646, 0.6265, 0.6199], ["N", 0.9259, 0.7434, 0.3143], ["N", 0.8399, 0.5106, 0.4831], ["Hf", 0.3649, 0.3248, 0.3491], ["Hf", 0.4819, 0.548, 0.4534], ["Hf", 0.2026, 0.0869, 0.8247], ["O", 0.5948, 0.988, 0.8028], ["O", 0.9471, 0.0274, 0.4023], ["Hf", 0.4024, 0.7686, 0.8203], ["N", 0.7486, 0.2459, 0.4415], ["O", 0.5486, 0.1072, 0.5821], ["O", 0.0784, 0.5114, 0.5601], ["O", 0.9916, 0.7785, 0.5692], ["Hf", 0.735, 0.5544, 0.5488], ["N", 0.6326, 0.7398, 0.4136], ["O", 0.3909, 0.2572, 0.6902], ["O", 0.8095, 0.3299, 0.7016], ["Hf", 0.1998, 0.4265, 0.8047], ["Hf", 0.9642, 0.6064, 0.279], ["Hf", 0.1176, 0.1818, 0.4482], ["O", 0.2645, 0.4222, 0.3217], ["O", 0.0588, 0.565, 0.3434], ["O", 0.9505, 0.0101, 0.5276], ["Hf", 0.9768, 0.6375, 0.4137], ["N", 0.2555, 0.2601, 0.5833], ["N", 0.3751, 0.5888, 0.5189], ["Hf", 0.532, 0.7793, 0.3532], ["N", 0.5494, 0.466, 0.3872], ["N", 0.3437, 0.4628, 0.7384], ["H", 0.2024, 0.739, 0.2116], ["H", 0.4671, 0.3385, 0.2412], ["H", 0.2624, 0.0584, 0.278], ["H", 0.161, 0.8996, 0.2593], ["H", 0.3834, 0.8785, 0.9193], ["H", 0.904, 0.0449, 0.8966], ["H", 0.4618, 0.4554, 0.8734], ["H", 0.9303, 0.873, 0.8351]]}, "definitions": "The barrier for holes is the channel's valence edge less the insulator's, and that for electrons is the insulator's conduction edge less the channel's. By our own rule, the glass's valence edge passes over one filled level for every 20 anions, which in oxides usually puts it 0.2 to 0.7 eV under the highest, and with nitrogen can put it further. Its conduction edge passes over up to as many empty levels that are spread over fewer than ten atoms.", "run_times": ["r²SCAN and HSE06 on the channel in our DFT code, 2 runs (3 to 12 atoms): 8 to 30 s each on 16 vCPUs (AMD EPYC, Intel Xeon).", "melt, quench and vibrations of the glass with PET-MAD, 6 runs (104 atoms): 945 to 2,884 s each on 4 vCPUs (AMD EPYC, Intel Xeon).", "r²SCAN relaxation of the glass in our DFT code, 6 runs (104 atoms): 218 to 362 s each on 16 vCPUs (AMD EPYC, Intel Xeon).", "levels of the glass in our DFT code, once with HSE06 and twice with dielectric-dependent PBE0, 6 runs (104 atoms): 527 to 971 s each on 16 vCPUs (AMD EPYC, Intel Xeon).", "melt and quench of the film with PET-MAD, 16 runs (124 atoms): 1,357 to 2,282 s each on 4 vCPUs (AMD EPYC).", "relaxation of the sheet on the film with PET-MAD and D3, 16 runs (160 atoms): 443 to 785 s each on 4 vCPUs (AMD EPYC).", "r²SCAN+rVV10 relaxation of the stack in our DFT code, 16 runs (160 atoms): 95 to 432 s each on 16 vCPUs (AMD EPYC, Intel Xeon)."]}